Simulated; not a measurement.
{"material": "amorphous As₂₂Se₄₀Te₃₈", "family": "infrared chalcogenide glasses", "design": {"base": "Te", "second": "Se", "second_percent": 40, "third": "As", "third_percent": 22, "fourth": null, "fourth_percent": 0}, "nominal_atomic_percent": {"As": 22.0, "Se": 40.0, "Te": 38.0}, "method": "One cell of this glass, which learned potentials quenched from the melt and DFT then relaxed. One cell's values scatter about the glass's. The melts were cooled under a load, which was chosen to bring six trial glasses near their measured densities. So fast a quench leaves more disorder than a real glass has, and the composition may really crystallise or unmix. VASP then calculated the cells in r²SCAN+rVV10 at one k-point, without spin. A cell counts as relaxed if no force is over 0.15 eV/Å. A learned potential proposes how the ions follow a strain or a field, and directions in which it slides are pinned. That can leave one cell's modulus a fifth too high. The moduli are Voigt's averages, an upper bound. Neighbours are counted within 0.4 Å of the sum of their covalent radii but not across four-membered rings, and their means are over the atoms. The mean bond length averages each kind of bond's median. The formation energy is from the elements' crystals and molecules, whose runs had their own cutoff and k-meshes, with no correction. The electrons' responses are plain r²SCAN's. The spectrum is of independent electrons on a finer mesh, with the empty bands raised by HSE06's shift. Tauc's line is fitted where α is 100,000 to 400,000 per cm. The index is at 1550 nm, from that spectrum alone. The index leaves out the defects' absorption, below the Tauc gap or under 0.25 eV in r²SCAN. A nearly gapless cell's index can be a fifth from the others'.", "check_against_measurements": {"summary": "Against measurements on chalcogenide films and glasses, this method's mean error, and its root-mean-square error in a change, were: density 3% low and 4% (32 cases, and 1 with no value); Young's modulus 14% low and 20% (32 cases); index 7% high and 11% (18 cases); dielectric constant κ 4% high and 24% (8 cases, and 2 with no value); Tauc gap 22% low and 29% (27 cases). Over amorphous materials of all sorts, they were 1% high and 2% for 50 bond lengths, and 1% high and 13% for 53 coordination numbers. Between like materials the Tauc gap did no better than predicting no change. There were too few cases to judge dielectric constant κ. No formation energy or thermal conductivity was compared.", "properties": {"density": {"bar": "met", "least_change_taken_as_resolved": "10%"}, "Young's modulus": {"bar": "missed, with an error in a change of 20%, against a bar of 13% and 44% for predicting no change", "least_change_taken_as_resolved": "22%"}, "refractive index": {"bar": "missed, with an error in a change of 11%, against a bar of 3.5% and 22% for predicting no change", "least_change_taken_as_resolved": "13%"}, "mean bond length": {"bar": "missed, with an error in a change of 2.7% among films, against a bar of 2% and 22% for predicting no change", "least_change_taken_as_resolved": "4%"}, "mean coordination number": {"bar": "missed, with an error in a change of 13% (15% among films), against a bar of 10% and 69% for predicting no change", "least_change_taken_as_resolved": "17%"}}, "failed": {"Tauc gap, between like materials": "an error in a change of 29%, against a bar of 9% and 24% for predicting no change"}}, "atoms_in_the_cell": {"As": 22, "Se": 40, "Te": 38}, "density_g_per_cm3": 4.999, "youngs_modulus_gpa": 18.544, "mean_coordination": 2.24, "mean_bond_length_angstrom": 2.565, "formation_energy_ev_per_atom": 0.045, "refractive_index": 3.67, "tauc_gap_ev": 1.013, "bulk_modulus_gpa": 13.957, "shear_modulus_gpa": 7.252, "electronic_dielectric_constant": 11.751, "hse06_gap_between_levels_at_gamma_ev": 0.869, "failures": [], "structure_from_the_learned_potential": {"cubic_cell_side_angstrom": 14.722, "positions_angstrom": {"As": [[3.643, 10.733, 9.271], [2.822, 8.605, 12.295], [13.44, 12.12, 12.565], [10.492, 3.641, 13.72], [2.851, 1.586, 12.612], [13.725, 7.148, 7.185], [0.061, 6.966, 3.165], [5.588, 1.67, 5.277], [14.163, 8.653, 10.658], [8.848, 4.342, 8.319], [8.108, 9.066, 5.145], [6.28, 0.039, 12.324], [14.539, 3.338, 2.321], [5.342, 8.595, 7.185], [14.035, 14.323, 1.83], [3.133, 14.484, 7.335], [5.403, 14.085, 0.778], [10.954, 1.948, 2.207], [6.793, 13.473, 4.666], [5.009, 5.172, 5.869], [7.688, 4.228, 11.431], [12.227, 2.947, 5.287]], "Se": [[13.527, 12.181, 2.761], [9.374, 10.863, 4.071], [14.192, 13.169, 10.553], [6.884, 0.839, 3.391], [3.497, 13.957, 9.676], [12.129, 1.944, 14.06], [1.077, 5.929, 5.102], [7.076, 0.769, 14.476], [0.794, 0.318, 7.598], [5.017, 8.789, 9.571], [12.676, 4.407, 3.372], [2.392, 10.877, 11.341], [3.847, 9.321, 14.335], [0.592, 5.36, 1.372], [4.657, 13.242, 13.315], [9.117, 12.896, 5.197], [8.981, 2.365, 12.282], [6.895, 3.709, 5.59], [6.678, 0.057, 6.756], [1.808, 3.735, 12.137], [10.001, 14.488, 1.917], [12.611, 9.946, 11.99], [7.177, 10.193, 7.028], [11.822, 13.861, 7.334], [5.014, 2.035, 11.685], [0.279, 5.863, 8.851], [6.409, 6.475, 7.472], [6.946, 3.247, 9.326], [6.213, 4.356, 1.04], [12.938, 0.757, 4.677], [3.161, 2.055, 0.245], [14.294, 6.742, 12.272], [12.753, 3.876, 10.983], [0.844, 8.181, 13.634], [5.302, 12.451, 9.613], [9.398, 3.492, 1.186], [9.429, 5.526, 10.342], [1.717, 8.622, 2.505], [12.374, 7.911, 9.183], [1.01, 13.96, 0.097]], "Te": [[13.124, 11.673, 6.744], [10.03, 13.964, 11.094], [9.789, 5.959, 4.114], [5.257, 6.665, 2.879], [10.263, 8.022, 13.299], [8.257, 6.291, 14.287], [11.141, 8.055, 2.785], [0.516, 9.139, 6.531], [6.014, 9.99, 13.14], [12.066, 7.042, 0.417], [2.99, 12.114, 6.126], [3.753, 3.467, 3.355], [10.061, 7.627, 6.29], [13.937, 1.664, 11.526], [9.804, 2.121, 4.621], [6.997, 8.589, 1.845], [9.421, 11.593, 12.477], [3.538, 3.664, 7.594], [11.428, 13.798, 14.616], [12.595, 3.624, 8.422], [6.601, 7.39, 12.373], [2.794, 6.102, 8.675], [0.799, 0.058, 4.075], [3.871, 5.31, 12.278], [9.643, 13.053, 8.466], [1.309, 3.331, 4.6], [3.522, 8.487, 4.312], [8.623, 9.994, 10.376], [1.271, 1.979, 9.564], [3.507, 13.413, 3.767], [11.851, 11.229, 1.024], [0.168, 11.258, 8.892], [7.225, 12.349, 1.565], [0.772, 11.523, 14.125], [10.308, 2.12, 8.439], [5.34, 10.65, 2.792], [3.811, 4.592, 0.35], [10.822, 10.395, 8.672]]}}, "structure_relaxed_by_dft": {"cubic_cell_side_angstrom": 14.748, "positions_angstrom": {"As": [[3.756, 10.763, 9.321], [2.73, 8.607, 12.266], [13.386, 12.135, 12.481], [10.514, 3.814, 13.895], [2.789, 1.62, 12.567], [13.687, 6.873, 7.423], [0.092, 7.0, 3.523], [5.686, 1.693, 5.43], [14.11, 8.59, 10.777], [8.911, 4.369, 8.454], [8.147, 9.014, 5.196], [6.264, 0.044, 12.381], [14.696, 3.478, 2.279], [5.292, 8.601, 7.224], [14.012, 14.428, 1.603], [3.062, 14.278, 7.195], [5.194, 14.163, 0.792], [11.062, 2.057, 2.17], [6.851, 13.43, 4.699], [5.124, 5.155, 5.921], [7.822, 4.132, 11.634], [12.43, 2.941, 5.309]], "Se": [[13.498, 12.317, 2.589], [9.323, 10.784, 3.935], [14.189, 13.051, 10.41], [6.792, 0.794, 3.465], [3.394, 13.89, 9.571], [12.377, 2.444, 14.311], [1.265, 5.834, 5.302], [6.885, 0.845, 14.576], [0.74, 0.206, 7.5], [5.111, 8.774, 9.62], [12.79, 4.446, 3.407], [2.471, 10.909, 11.392], [3.883, 9.171, 14.312], [0.662, 5.612, 1.547], [4.597, 13.292, 13.323], [9.203, 12.851, 5.015], [9.044, 2.262, 12.638], [7.046, 3.713, 5.696], [6.794, 0.004, 6.806], [1.767, 3.774, 11.988], [9.94, 14.738, 1.717], [12.487, 9.987, 11.96], [7.01, 10.328, 6.834], [11.963, 13.727, 7.248], [4.95, 1.924, 11.537], [0.422, 5.859, 9.161], [6.56, 6.576, 7.37], [6.982, 3.359, 9.5], [6.329, 4.297, 0.676], [12.951, 0.708, 4.548], [3.096, 2.151, 0.15], [14.242, 6.742, 12.466], [12.626, 3.567, 11.09], [0.794, 8.255, 13.718], [5.351, 12.545, 9.636], [9.481, 3.724, 1.371], [9.636, 5.338, 10.545], [1.673, 8.735, 2.686], [12.366, 7.75, 9.313], [0.996, 13.972, 14.654]], "Te": [[13.068, 11.413, 6.782], [9.903, 14.462, 10.81], [9.998, 6.04, 4.328], [5.31, 6.592, 2.804], [10.172, 8.396, 13.697], [8.196, 6.581, 14.63], [11.422, 8.08, 3.004], [0.284, 8.855, 6.463], [6.011, 9.884, 13.09], [12.152, 7.222, 0.504], [2.707, 11.847, 6.162], [3.979, 3.485, 3.287], [10.158, 7.817, 6.469], [14.146, 1.515, 11.603], [10.036, 2.066, 4.684], [7.266, 8.471, 1.847], [9.277, 12.197, 12.38], [3.704, 3.638, 7.662], [11.405, 13.921, 14.502], [12.626, 3.501, 8.547], [6.692, 7.343, 12.342], [2.886, 6.079, 8.722], [0.664, 0.081, 3.893], [3.867, 5.296, 12.112], [9.728, 13.023, 8.358], [1.537, 3.336, 4.531], [3.632, 8.344, 4.219], [8.206, 10.603, 10.362], [1.178, 1.898, 9.47], [3.409, 12.702, 3.642], [11.665, 11.437, 0.93], [0.173, 11.087, 8.897], [7.077, 12.482, 1.569], [0.662, 11.525, 14.095], [10.294, 2.086, 8.285], [5.197, 10.679, 2.58], [3.906, 4.655, 0.146], [10.617, 10.428, 8.795]]}}, "run_times": ["melt and quench on a learned NEP in LAMMPS, and an anneal on PET-MAD-S 1.6, 6 runs (100 atoms): 1,203 to 1,360 s each on 4 vCPUs (AMD EPYC).", "r²SCAN+rVV10 relaxation in VASP, 6 runs (100 atoms): 1,554 to 4,604 s each on 16 vCPUs (AMD EPYC).", "r²SCAN response to a field in VASP, 2 runs (100 atoms): 4,089 to 4,124 s each on 16 vCPUs (AMD EPYC).", "r²SCAN+rVV10 force constants in VASP, 2 runs (100 atoms): 800 to 898 s each on 16 vCPUs (AMD EPYC).", "r²SCAN+rVV10 elastic constants in VASP, 5 runs (100 atoms): 1,216 to 1,756 s each on 16 vCPUs (AMD EPYC).", "HSE06 levels in VASP, 3 runs (100 atoms): 167 to 380 s each on 16 vCPUs (AMD EPYC, Intel Xeon).", "r²SCAN optical spectrum in VASP, 3 runs (100 atoms): 502 to 816 s each on 16 vCPUs (AMD EPYC, Intel Xeon).", "r²SCAN response to a field in VASP, with no result: 176 s on 16 vCPUs (AMD EPYC)."]}